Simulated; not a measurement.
{"formula": "Mg2CuZn3", "space_group": "P6_3/mmc", "property": "electric field gradients and quadrupole couplings", "method": {"name": "r²SCAN", "program": "dft", "known_error": "In our tests on 74 crystals, 83 quadrupole couplings of various elements lay typically 10% from the measured ones, and within 25% four times in five, though small ones can be far off."}, "notes": ["The gradients are for atoms at rest. Vzz is the tensor's principal value of largest size. A coupling is the size of eQVzz/h, for the isotope's tabulated quadrupole moment Q (Stone, IAEA, INDC(NDS)-0833, 2021)."], "caution": "Some of these results are doubtful; see the notes after them.", "structure": {"cell": {"a": 5.068, "c": 8.311}, "sites": [["Mg", "4f", "1/3", "2/3", 0.059], ["Cu", "2a", 0, 0, 0], ["Zn", "6h", 0.8325, 0.665, 0.25]], "relaxed_in": "r²SCAN", "starting_structure": "a calculated one from the Alexandria database"}, "values": {"sites": {"Mg": {"Vzz_1e21_V_per_m2": 0.34, "asymmetry": 0.0, "isotope": "25Mg", "quadrupole_coupling_size_MHz": 1.65, "highest_NQR_line_MHz": 0.495}, "Cu": {"Vzz_1e21_V_per_m2": -2.17, "asymmetry": 0.0, "Vzz_axis": "along c", "isotope": "63Cu", "quadrupole_coupling_size_MHz": 11.5, "highest_NQR_line_MHz": 5.77}, "Zn": {"Vzz_1e21_V_per_m2": 2.41, "asymmetry": 0.54, "isotope": "67Zn", "quadrupole_coupling_size_MHz": 7.12, "highest_NQR_line_MHz": 2.03}}}, "ground_state": {"method": "r²SCAN", "program": "dft", "energy_above_hull_meV_per_atom": 13, "magnetic_order": "none"}, "notes_on_the_results": {"notes": ["At Cu, a coarser mesh of k-points changes the gradient by 13%.", "By Löwdin's projections, Cu's d orbitals hold 9.83 electrons, and dxy + dx²−y² − (dxz + dyz)/2 − dz² is +0.02, with z along the axis of Vzz. These counts move charge from anions to cations, so they compare only between sites with like neighbours, and to about 0.03 electron. A positive imbalance makes Vzz more positive, but uneven p orbitals, which aren't counted, often outweigh it.", "At Mg and Zn, a coarser mesh of k-points may change the gradient by up to a quarter, or by 0.04 × 10²¹ V/m² where it is small.", "The remaining notes are on the crystal's structure and ground state.", "The crystal lies 13 meV per atom above another structure of this formula, one from Alexandria in space group R-3m."]}, "run_times": {"this_property": ["r²SCAN single point with electric field gradients (12 atoms, 1,352 k-points): 13 s on 16 vCPUs (AMD EPYC).", "r²SCAN single point with electric field gradients (12 atoms, 600 k-points): 16 s on 4 vCPUs (AMD EPYC).", "r²SCAN single point (12 atoms, 600 k-points): 25 s on 4 vCPUs (AMD EPYC).", "Together these used 6.2 vCPU-minutes."]}}